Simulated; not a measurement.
{"formula": "Nb2CoP", "space_group": "P2_1/m", "property": "electric field gradients and quadrupole couplings", "method": {"name": "r²SCAN", "program": "dft", "known_error": "In our tests on 74 crystals, none a known magnet or with a U, 83 quadrupole couplings lay typically 10% from the measured ones, but small ones can be far off, and in four salts with nearly degenerate d orbitals Fe's Mössbauer splittings were mostly 1.6 to 3 times too large."}, "notes": ["The gradients are for atoms at rest. Vzz is the tensor's principal value of largest size. A coupling is the size of eQVzz/h, for the isotope's tabulated quadrupole moment Q (Stone, IAEA, INDC(NDS)-0833, 2021). A site's number counts its element's sites in the structure's order.", "The gradients are those of the magnetic state, whose order, uneven filling of the orbitals or slight distortion can give a site a gradient or an asymmetry that the structure's symmetry forbids. Where it makes a site's atoms differ, the largest is given. An NQR line leaves out the hyperfine field of that order, which would split it.", "The remaining notes are on the crystal's structure and ground state.", "r²SCAN puts the magnetic metals Cr, Fe and Co too low in energy beside many of their compounds, so one that has been made can seem unstable, most of all where that element is among its competing phases.", "r²SCAN can give a metal moments that are too large, or that the real one lacks, and can choose the wrong order."], "caution": "Some of these results are doubtful; see the notes after them.", "values": {"sites": {"Nb1": {"Vzz_1e21_V_per_m2": -4.77, "asymmetry": 0.18, "Vzz_axis": "at 83° to its shortest bond (to Co)", "isotope": "93Nb", "quadrupole_coupling_size_MHz": 36.9, "highest_NQR_line_MHz": 6.14}, "Nb2": {"Vzz_1e21_V_per_m2": -1.75, "asymmetry": 0.76, "Vzz_axis": "towards a neighbouring Co", "isotope": "93Nb", "quadrupole_coupling_size_MHz": 13.5, "highest_NQR_line_MHz": 2.14}, "Co": {"Vzz_1e21_V_per_m2": 2.78, "asymmetry": 0.96, "isotope": "59Co", "quadrupole_coupling_size_MHz": 28.2, "highest_NQR_line_MHz": 5.45}, "P": {"Vzz_1e21_V_per_m2": -0.58, "asymmetry": 0.39}}}, "structure": {"cell": {"a": 4.967, "b": 3.515, "c": 7.062, "beta": 110.52}, "sites": [["Nb", "2e", 0.225, 0.25, 0.4262], ["Nb", "2e", 0.7247, 0.25, 0.9264], ["Co", "2e", 0.6439, 0.25, 0.2925], ["P", "2e", 0.144, 0.25, 0.7866]], "relaxed_in": "r²SCAN", "starting_structure": "a calculated one from the Alexandria database"}, "ground_state": {"method": "r²SCAN", "program": "dft", "energy_above_hull_meV_per_atom": 13, "magnetic_order": "ferromagnetic", "kind_of_order_is_decided_in_this_method": false}, "notes_on_the_results": {"notes": ["By Löwdin's projections, Nb1's d orbitals hold 4.35 electrons, and dxy + dx²−y² − (dxz + dyz)/2 − dz² is −0.05, with z along the axis of Vzz; Nb2's d orbitals hold 4.40 electrons, and dxy + dx²−y² − (dxz + dyz)/2 − dz² is −0.02, with z along the axis of Vzz. These counts move charge from anions to cations, so they compare only between sites with like neighbours, and to about 0.03 electron. A positive imbalance makes Vzz more positive, but uneven p orbitals, which aren't counted, often outweigh it.", "At Co and P, a coarser mesh of k-points may change the gradient by up to a quarter, or by 0.04 × 10²¹ V/m² where it is small.", "Where the asymmetry is near 1, Vzz's sign and axis say little.", "The remaining notes are on the crystal's structure and ground state.", "The magnetic order is undecided, since the lowest states are too close to rank with confidence."]}, "run_times": {"this_property": ["r²SCAN single point with electric field gradients, 2 runs (8 atoms, spin-polarised): 92 s (1,584 k-points) and 3.0 min (3,510 k-points) on 16 vCPUs (AMD EPYC).", "r²SCAN single point (8 atoms, 960 k-points, spin-polarised): 64 s on 16 vCPUs (AMD EPYC).", "Together these used 89 vCPU-minutes."]}}